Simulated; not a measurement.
{"formula": "HfMn3", "space_group": "P3m1", "property": "electric field gradients and quadrupole couplings", "method": {"name": "r²SCAN", "program": "dft", "known_error": "In our tests on 74 crystals, none a known magnet or with a U, 83 quadrupole couplings lay typically 10% from the measured ones, but small ones can be far off, and in four salts with nearly degenerate d orbitals Fe's Mössbauer splittings were mostly 1.6 to 3 times too large."}, "notes": ["The gradients are for atoms at rest. Vzz is the tensor's principal value of largest size. A coupling is the size of eQVzz/h, for the isotope's tabulated quadrupole moment Q (Stone, IAEA, INDC(NDS)-0833, 2021). A site's number counts its element's sites in the structure's order.", "Spin–orbit coupling is left out, which can move the gradients at and beside Hf. In our tests it moved some heavy elements' by next to nothing, and Bi's in Bi₂Se₃ by over half.", "The remaining notes are on the crystal's structure and ground state.", "r²SCAN can give a metal moments that are too large, or that the real one lacks, and can choose the wrong order.", "r²SCAN's large moments on Mn made several metals' volumes over 5% too large in our tests."], "caution": "Some of these results are doubtful; see the notes after them.", "values": {"sites": {"Hf1": {"Vzz_1e21_V_per_m2": -8.33, "asymmetry": 0.13, "isotope": "177Hf", "quadrupole_coupling_size_MHz": 679, "highest_NQR_line_MHz": 145}, "Hf2": {"Vzz_1e21_V_per_m2": -5.02, "asymmetry": 0.16, "isotope": "177Hf", "quadrupole_coupling_size_MHz": 409, "highest_NQR_line_MHz": 87.4}, "Hf3": {"Vzz_1e21_V_per_m2": -4.39, "asymmetry": 0.29, "isotope": "177Hf", "quadrupole_coupling_size_MHz": 358, "highest_NQR_line_MHz": 75.9}, "Mn1": {"Vzz_1e21_V_per_m2": 0.75, "asymmetry": 0.02, "Vzz_axis": "at 38° to its shortest bond (to Mn)", "isotope": "55Mn", "quadrupole_coupling_size_MHz": 6.01, "highest_NQR_line_MHz": 1.8}, "Mn2": {"Vzz_1e21_V_per_m2": -2.9, "asymmetry": 0.18, "Vzz_axis": "along c", "isotope": "55Mn", "quadrupole_coupling_size_MHz": 23.1, "highest_NQR_line_MHz": 6.89}, "Mn3": {"Vzz_1e21_V_per_m2": -3.65, "asymmetry": 0.23, "Vzz_axis": "along c", "isotope": "55Mn", "quadrupole_coupling_size_MHz": 29.1, "highest_NQR_line_MHz": 8.63}, "Mn4": {"Vzz_1e21_V_per_m2": 2.55, "asymmetry": 0.27, "isotope": "55Mn", "quadrupole_coupling_size_MHz": 20.3, "highest_NQR_line_MHz": 6.01}, "Mn5": {"Vzz_1e21_V_per_m2": -2.51, "asymmetry": 0.42, "isotope": "55Mn", "quadrupole_coupling_size_MHz": 20.1, "highest_NQR_line_MHz": 5.83}}}, "structure": {"cell": {"a": 5.133, "c": 8.184}, "sites": [["Hf", "1a", 0, 0, 0], ["Hf", "1a", 0, 0, 0.3658], ["Hf", "1b", "1/3", "2/3", 0.5103], ["Mn", "1b", "1/3", "2/3", 0.8744], ["Mn", "1c", "2/3", "1/3", 0.436], ["Mn", "1c", "2/3", "1/3", 0.9343], ["Mn", "3d", 0.4955, 0.5045, 0.1866], ["Mn", "3d", 0.8382, 0.1618, 0.6871]], "relaxed_in": "r²SCAN", "starting_structure": "a calculated one, made by putting other elements into a structure from the Materials Project or the Crystallography Open Database and relaxing it with the learned potential PET-OMat"}, "ground_state": {"method": "r²SCAN", "program": "dft", "energy_above_hull_meV_per_atom": 36, "magnetic_order": "antiferromagnetic"}, "notes_on_the_results": {"notes": ["By Löwdin's projections, Mn2's d orbitals hold 5.65 electrons, and dxy + dx²−y² − (dxz + dyz)/2 − dz² is −0.05, with z along the axis of Vzz; Mn3's d orbitals hold 5.67 electrons, and dxy + dx²−y² − (dxz + dyz)/2 − dz² is +0.01, with z along the axis of Vzz; Mn4's d orbitals hold 5.67 electrons, and dxy + dx²−y² − (dxz + dyz)/2 − dz² is +0.08, with z along the axis of Vzz. These counts move charge from anions to cations, so they compare only between sites with like neighbours, and to about 0.03 electron. A positive imbalance makes Vzz more positive, but uneven p orbitals, which aren't counted, often outweigh it.", "At Hf1, Hf2 and Hf3, a coarser mesh of k-points may change the gradient by up to a quarter, or by 0.04 × 10²¹ V/m² where it is small.", "The gradients are those of the magnetic state, whose order, uneven filling of the orbitals or slight distortion can give a site a gradient or an asymmetry that the structure's symmetry forbids. Where it makes a site's atoms differ, the largest is given. Vzz runs from +1.90 to +2.55 at Mn4. An NQR line leaves out the hyperfine field of that order, which would split it.", "The remaining notes are on the crystal's structure and ground state.", "In its magnetic order, a distortion strains the crystal by up to 1.2% and shifts atoms by up to 0.07 Å, which is averaged out in the structure that is given."]}, "run_times": {"this_property": ["r²SCAN single point with electric field gradients, 2 runs (24 atoms, spin-polarised): 17 min (240 k-points) and 26 min (480 k-points) on 16 vCPUs (Intel Xeon).", "r²SCAN single point (24 atoms, 240 k-points, spin-polarised): 8.4 min on 16 vCPUs (Intel Xeon).", "Together these used 14 vCPU-hours."]}}